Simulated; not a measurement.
{"formula": "CuSiO3·H2O", "space_group": "R-3", "property": "relaxed structure and ground state", "method": {"name": "optB88-vdW", "program": "VASP 6.6.1", "in_general": "The crystal is relaxed with density functional theory in VASP, a plane-wave PAW code, using optB88-vdW, a nonlocal van der Waals functional, with spin. DFT starts from a learned potential's guess (PET-MAD or PET-OMat) where that lies near the starting structure, and from the starting structure too where the guess goes far. A few collinear magnetic orders are tried wherever a moment survives, and the relaxation keeps the starting symmetry unless such an order lowers it. All this is at 0 K, for perfectly ordered crystals, without zero-point energy, spin–orbit coupling or a Hubbard U. VASP gives the energies, forces and stresses, and our own optimiser moves the atoms and the cell, with the stress corrected for the finite cutoff."}, "structure": {"cell": {"a": 14.68, "c": 7.813}, "sites": [["Cu", "18f", 0.0033, 0.4053, 0.4346], ["H", "18f", 0.0262, 0.1503, 0.9568], ["H", "18f", 0.0623, 0.8897, 0.1927], ["Si", "18f", 0.0426, 0.825, 0.5417], ["O", "18f", 0.0214, 0.7201, 0.4353], ["O", "18f", 0.0466, 0.8657, 0.0731], ["O", "18f", 0.0659, 0.5579, 0.3833], ["O", "18f", 0.0709, 0.1805, 0.4163]], "relaxed_in": "optB88-vdW", "starting_structure": "a measured one from the Crystallography Open Database", "before_relaxation": {"space_group": "R-3", "cell": {"a": 14.566, "c": 7.778}, "sites": [["Cu", "18f", 0.0039, 0.4065, 0.437], ["H", "18f", 0.04, 0.146, 0.941], ["H", "18f", 0.053, 0.891, 0.18], ["Si", "18f", 0.0418, 0.8244, 0.5413], ["O", "18f", 0.0188, 0.7193, 0.4359], ["O", "18f", 0.0398, 0.8578, 0.0785], ["O", "18f", 0.0656, 0.5588, 0.3806], ["O", "18f", 0.0715, 0.1809, 0.4173]]}}, "values": {"volume_Å3_per_atom": 10.13, "density_g_per_cm3": 3.23, "formation_energy_eV_per_atom": -1.64, "band_gap_eV": 0.81, "least_direct_gap_eV": 0.85, "magnetic_order": "antiferromagnetic", "net_spin_moment_μB_per_formula_unit": 0.0, "largest_atomic_spin_moment_μB": 0.61}, "measured": ["Measured at an unlisted temperature: a = 14.566 Å and c = 7.778 Å (Ribbe et al., American Mineralogist 62, 807, 1977; COD 9000576). The relaxed volume is 2.0% larger. In the measured cell, the relaxed fractional coordinates put every atom but H within 0.12 Å of its measured place, and every H within 0.27 Å. A measured place of H is often rough, above all where it was found with X-rays, which hardly see H and put it too near the atom that it is bonded to."], "notes_on_the_results": {"notes": ["Relaxed CuSiO₃·H₂O: space group R-3, 48 atoms in the primitive cell, 10.13 Å³ per atom, 3.23 g/cm³", "Neighbours: Cu has 5 O (4 at 1.96 to 1.99 and 1 at 2.52 Å) [1 more O at 2.79 Å]. H1 has 1 O at 1.00 Å, and faces 1 O at 1.68 Å (O–H···O 161°). H2 has 1 O at 0.98 Å, and faces 1 O at 1.86 Å (O–H···O 170°). Si has 4 O (1 at 1.62, 1 at 1.64 and 2 at 1.66 Å) [SiO₄ tetrahedron, angles 106 to 113°]. O1 and O3 have 1 Si at 1.62 to 1.64 Å and 2 Cu at 1.96 to 1.99 Å. O2 has 2 H at 0.98 and 1.00 Å (110° apart) and 1 Cu at 2.52 Å. O4 has 2 Si at 1.66 Å (129° apart). The shortest Si–Si distance is 3.00 Å, Cu–Cu 3.01 Å and Cu–Si 3.10 Å.", "DFT ends in this structure both from the starting structure and from a learned potential's guess.", "Formation energy: −1.640 eV per atom, from fcc Cu (space group Fm-3m), H₂ molecules, Si (space group Fd-3m) and O₂ molecules.", "Magnetism: antiferromagnetic, with no net moment. Spins are opposed in all of the Cu–Cu pairs at 3.01 Å and in 2/3 at 3.16 Å. The spins form alternating (110) layers, 1.4 to 2.8 Å apart. The moments within atomic spheres, whose radii are about 0.4 of each atom's shortest bond and so grow with it, are Cu ±0.60; O1 ±0.12 and 0.00 μB. A doubled cell would be over our limit of 80 atoms, so spins that are one cell apart were parallel in every start.", "This is the lowest state found from five collinear starts. On the structure relaxed from parallel spins, rougher runs with fewer k-points give the states these energies in meV per Cu, by the share of Cu–Cu pairs that are opposed: this order (all at 2.99 Å and 2/3 at 3.17 Å), −22; none at 2.99 Å and 2/3 at 3.17 Å, −13.8; all at 2.99 Å and none at 3.17 Å, −9.7; parallel, 0. With each relaxed and with the full k-points, this state lies 24 meV per Cu below parallel spins. The list leaves out the state without moments, which lies at +126.", "This order shifts atoms by up to 0.02 Å, which is averaged out in the structure above. Before that averaging, 1/3 of Cu has 5 O (4 at 1.96 to 1.99 and 1 at 2.50 Å) and 2/3 has 5 O (4 at 1.96 to 1.99 and 1 at 2.53 Å).", "Band gap (optB88-vdW): 0.81 eV, indirect, from the zone-boundary point k = (0.5, 0, 0.5) to the zone-boundary point k = (0.5, 0.5, 0). The least direct gap is 0.85 eV, at the zone-boundary point k = (0.5, 0, 0.5). Here k is in the reciprocal axes of the conventional cell."]}, "run_times": {"this_calculation": ["The learned potential PET-MAD, first guess at the structure, which DFT may not use (48 atoms): 19 s on 4 vCPUs (Intel Xeon).", "VASP, optB88-vdW single point, 9 runs (48 atoms): from 1.8 min (3×3×3 k-mesh, light settings) to 6.2 min (40 k-points, spin-polarised) on 32 vCPUs, summing to 40 min.", "The learned potential PET-OMat, finite-difference Hessian to precondition DFT's relaxation, 5 runs (48 atoms): 19 to 32 s each on 4 vCPUs (AMD EPYC), summing to 2.0 min.", "VASP, optB88-vdW relaxation, 5 runs (48 atoms, spin-polarised): from 20 min (3×3×3 k-mesh, 5 steps) to 50 min (3×3×3 k-mesh, 12 steps) on 32 vCPUs, summing to 2.7 h.", "VASP, optB88-vdW single point with band energies (48 atoms, 48 k-points, bands at 220 k-points, spin-polarised): 58 min on 32 vCPUs (AMD EPYC).", "Together these used 138 vCPU-hours."]}}